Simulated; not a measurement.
{"material": "amorphous SiO₂/largely crystalline HfO₂ with an oxide layer of 50% Ac and 50% Hg", "family": "dipole layers between amorphous silica and largely crystalline hafnia", "design": {"dopant": "Hg", "codopant": "Ac", "share": 50}, "added_cations_1e14_per_cm2": {"Ac": 3.63, "Hg": 3.63}, "method": "Learned potentials made this structure. NEP89 quenched the two films, and PET-MAD relaxed them, and then, with every mass set to 25 u, melted the middle of the stack at 5000 K, held it at 3200 K for 4.5 ps, cooled it to 1400 K in 9 ps and then to 100 K, and relaxed it. r²SCAN at 500 eV (PAW, Γ point, dipole correction) then relaxed it for up to 12 steps, towards 0.12 eV/Å. Atoms tagged 0 stayed where the potentials put them, and those tagged 2 moved as one body. The undoped stacks' and crystalline oxides' values were calculated beforehand in the DFT code, with the same PAW files. A threshold shift is the vacuum step of a blank, which is the same stack with a layer of HfO₂, less this stack's.", "check_against_measurements": "This method missed its check: for six elements, differences between mean shifts were 0.32 V off, where 0.25 was allowed and predicting no change gives 0.44. That supports a large change's direction, and not its size. The other quantities are unchecked. No measured shift was compared for Ac. No measured shift was compared for Hg.", "limits": "There is no silicon channel, gate metal or fixed charge, and the layer was put at the interface by hand. The potentials have no explicit long-range electrostatics. PET-MAD's energies favour large dipoles more than r²SCAN's do, so it probably exaggerates differences between layers. The slab's free faces can set its gap. The melt's height is fixed by an assumed volume for each oxide, which the added thickness mostly repeats.", "note": "This is one small glass. Its step scatters from glass to glass by 0.6 to 1.2 V, depending on the layer, so only the mean of many is a prediction. A state's shares are as the DFT code divides it among the atoms, and another division would give other shares.", "zero_of_the_shifts": "The blank only adds HfO₂ to HfO₂, which should shift nothing, yet its vacuum step lies 0.26 ± 0.05 V from that of the stack with no layer, for an unknown cause. So the zero of these shifts is unsure by about that much, and those from the blank were mostly more negative than the measured ones.", "left_out_of_the_mean_because": "the gap was under 0.2 eV", "r2SCAN": {"vacuum_step_hafnia_less_silica_eV": -1.145, "slab_gap_eV": 0.107, "highest_filled_state_shares": {"Si": 0.0, "O": 0.95, "Hf": 0.03, "Hg": 0.01, "Ac": 0.01}, "lowest_empty_state_shares": {"Si": 0.0, "O": 0.96, "Hf": 0.04, "Hg": 0.0, "Ac": 0.01}, "threshold_shift_V": -0.481, "largest_force_left_eV_per_angstrom": 0.089, "dopants": {"Ac": {"effective_coordination_number": 5.7, "oxygen_bond_angstrom": 2.493, "share_of_its_oxygens_on_Si": 0.36, "share_of_its_oxygens_on_Hf": 0.64}, "Hg": {"effective_coordination_number": 2.25, "oxygen_bond_angstrom": 2.175, "share_of_its_oxygens_on_Si": 0.78, "share_of_its_oxygens_on_Hf": 0.33}}, "Si_O_Si_bridges": 42, "oxygens_on_one_Si": 12, "O_O_bonds": 0}, "structure_from_the_learned_potentials": {"cell_angstrom": [10.5, 10.5, 29.0], "elements": "Si Si O O Si O O Si O Si Si Si O O O O Si Si O O O O Si O O O O O Si O Si O O O O O Si O Si O Si O O O O O O O O O Si O Si Si Si Si O Si O O O O O Si Si O O O O O O Si O O O O O O Hf O O O O O Hf O O Hf O Hf O O Hf O O O Hf Hf O Hf Hf O O Hf O O O O Hf Hf O Hf Hf Hf O O O O Hf O O O O O O O Hf O Hf Hf O O Hf O O O O Hf Hf Hf O Hf O O O Hg O Ac O O Ac Ac Hg Hg Ac O O O O O Hg O", "tags": "100111101110010111010010101001011010100111000111111010001110000100111010112212212112222221111121121222211212222121211112221111112122212121211122111111111111111111", "positions_angstrom": [[9.194, 6.425, 10.983], [10.06, 7.42, 6.103], [2.42, 7.739, 7.242], [3.751, 8.116, 9.554], [10.384, 0.171, 13.357], [0.664, 3.547, 9.195], [3.984, 4.09, 9.924], [6.4, 3.985, 6.65], [5.403, 10.248, 10.331], [5.101, 4.79, 14.099], [7.719, 0.973, 12.108], [7.18, 6.887, 5.797], [9.618, 8.591, 7.155], [6.669, 10.285, 12.606], [2.889, 2.609, 8.166], [2.237, 1.017, 10.328], [10.24, 3.822, 10.482], [7.71, 4.733, 9.377], [6.654, 5.325, 5.707], [1.219, 6.321, 14.224], [2.307, 5.9, 5.446], [6.117, 7.909, 5.066], [4.954, 4.867, 11.005], [0.992, 3.598, 6.64], [7.513, 2.339, 12.952], [8.722, 7.001, 5.237], [10.438, 5.363, 10.985], [6.251, 1.048, 8.214], [8.091, 9.01, 7.52], [4.352, 6.312, 11.28], [3.432, 8.661, 8.092], [4.25, 0.743, 12.67], [0.845, 1.369, 13.716], [0.709, 1.144, 8.087], [6.36, 4.795, 10.266], [4.889, 4.062, 7.219], [2.117, 5.082, 14.842], [2.571, 5.163, 7.92], [4.986, 8.916, 5.692], [2.075, 7.7, 11.437], [1.652, 0.225, 9.101], [0.182, 2.868, 11.669], [0.806, 8.001, 5.199], [0.138, 6.085, 6.864], [6.625, 2.439, 6.069], [5.632, 3.658, 15.089], [7.518, 1.184, 10.52], [8.436, 6.186, 9.534], [8.121, 6.234, 12.135], [8.689, 3.637, 10.042], [3.661, 7.734, 11.102], [2.778, 10.134, 8.085], [0.782, 8.644, 11.168], [1.266, 2.675, 7.975], [3.678, 4.028, 8.286], [6.469, 0.862, 6.589], [0.839, 9.478, 9.799], [5.152, 10.17, 11.957], [9.888, 7.878, 11.114], [7.447, 4.266, 7.849], [7.717, 10.283, 6.533], [4.834, 8.659, 7.298], [3.55, 8.438, 5.005], [6.718, 0.214, 9.509], [1.484, 5.181, 6.694], [7.299, 7.582, 7.283], [4.852, 4.198, 12.515], [7.706, 9.509, 9.017], [9.205, 0.386, 12.307], [5.354, 0.035, 5.664], [4.462, 8.689, 12.15], [2.321, 7.546, 5.627], [7.88, 2.514, 18.322], [7.851, 7.828, 20.352], [3.756, 4.323, 23.944], [6.201, 7.818, 23.992], [7.882, 0.809, 20.3], [6.521, 6.066, 22.18], [7.638, 0.818, 22.46], [10.193, 7.854, 16.114], [3.8, 6.063, 21.983], [5.271, 2.242, 18.094], [7.294, 8.194, 16.339], [9.055, 9.565, 21.983], [7.638, 4.317, 22.466], [9.009, 7.818, 23.94], [3.755, 0.819, 23.935], [2.389, 7.815, 22.461], [6.196, 0.813, 23.985], [1.394, 4.24, 18.618], [7.428, 0.524, 16.469], [2.662, 9.855, 18.327], [9.35, 9.561, 19.917], [9.867, 9.902, 14.688], [9.002, 0.82, 23.936], [5.181, 0.791, 20.127], [0.908, 8.2, 14.616], [10.303, 6.066, 23.569], [2.518, 8.482, 15.567], [2.39, 4.317, 22.466], [5.054, 9.564, 23.563], [6.52, 2.568, 22.177], [1.275, 9.566, 22.182], [8.824, 9.449, 16.522], [5.433, 9.578, 18.193], [6.2, 4.313, 23.995], [7.786, 6.142, 18.344], [9.048, 2.571, 21.983], [5.052, 6.064, 23.571], [2.386, 0.818, 22.464], [3.799, 2.574, 21.985], [9.167, 5.986, 19.826], [7.641, 7.815, 22.465], [4.074, 2.559, 19.79], [1.27, 6.065, 22.174], [10.446, 0.798, 20.175], [2.633, 4.261, 20.362], [10.32, 7.812, 19.788], [1.342, 0.917, 18.728], [9.007, 4.323, 23.941], [3.802, 9.563, 21.979], [1.269, 2.566, 22.174], [2.638, 0.862, 20.359], [2.686, 7.858, 20.315], [7.96, 4.311, 20.37], [10.467, 4.32, 20.114], [6.619, 0.835, 18.591], [7.989, 9.505, 18.426], [10.302, 9.565, 23.57], [3.956, 6.081, 19.886], [0.951, 7.814, 23.991], [0.945, 0.818, 23.993], [5.051, 2.566, 23.57], [5.171, 7.738, 19.959], [0.95, 4.314, 23.991], [5.243, 6.674, 17.493], [3.758, 7.817, 23.934], [4.027, 9.575, 19.805], [10.3, 2.566, 23.568], [6.654, 7.842, 18.557], [2.627, 2.546, 18.377], [9.208, 2.634, 19.826], [6.525, 9.564, 22.172], [9.048, 6.068, 21.983], [0.134, 2.562, 18.26], [7.119, 1.719, 14.888], [1.959, 3.876, 13.803], [2.625, 2.318, 12.146], [2.709, 5.85, 18.382], [6.072, 6.094, 14.169], [6.352, 4.293, 17.568], [1.429, 7.808, 17.989], [10.167, 3.427, 13.795], [9.705, 5.089, 16.19], [5.03, 7.885, 15.545], [10.396, 5.683, 18.087], [3.722, 5.519, 14.726], [1.58, 4.696, 16.305], [5.077, 4.409, 19.61], [10.407, 9.978, 17.909], [8.241, 5.362, 14.02], [0.797, 9.423, 12.668]]}, "structure_after_r2SCAN": {"cell_angstrom": [10.5, 10.5, 29.0], "elements": "Si Si O O Si O O Si O Si Si Si O O O O Si Si O O O O Si O O O O O Si O Si O O O O O Si O Si O Si O O O O O O O O O Si O Si Si Si Si O Si O O O O O Si Si O O O O O O Si O O O O O O Hf O O O O O Hf O O Hf O Hf O O Hf O O O Hf Hf O Hf Hf O O Hf O O O O Hf Hf O Hf Hf Hf O O O O Hf O O O O O O O Hf O Hf Hf O O Hf O O O O Hf Hf Hf O Hf O O O Hg O Ac O O Ac Ac Hg Hg Ac O O O O O Hg O", "tags": "100111101110010111010010101001011010100111000111111010001110000100111010112212212112222221111121121222211212222121211112221111112122212121211122111111111111111111", "positions_angstrom": [[9.213, 6.41, 10.966], [10.06, 7.42, 6.103], [2.42, 7.739, 7.242], [3.77, 8.09, 9.542], [10.433, 0.116, 13.305], [0.683, 3.541, 9.205], [4.011, 4.07, 9.913], [6.4, 3.985, 6.65], [5.41, 10.231, 10.314], [5.192, 4.672, 14.073], [7.772, 0.908, 12.058], [7.18, 6.887, 5.797], [9.618, 8.591, 7.155], [6.763, 10.174, 12.526], [2.889, 2.609, 8.166], [2.191, 0.918, 10.341], [10.258, 3.799, 10.495], [7.739, 4.727, 9.368], [6.654, 5.325, 5.707], [1.322, 6.177, 14.177], [2.307, 5.9, 5.446], [6.117, 7.909, 5.066], [4.989, 4.838, 10.988], [0.992, 3.598, 6.64], [7.534, 2.256, 12.923], [8.722, 7.001, 5.237], [10.446, 5.343, 10.994], [6.251, 1.048, 8.214], [8.091, 9.01, 7.52], [4.352, 6.266, 11.283], [3.432, 8.661, 8.092], [4.375, 0.69, 12.711], [0.852, 1.318, 13.744], [0.709, 1.144, 8.087], [6.388, 4.8, 10.251], [4.889, 4.062, 7.219], [2.233, 4.958, 14.8], [2.571, 5.163, 7.92], [4.986, 8.916, 5.692], [2.096, 7.654, 11.417], [1.622, 0.185, 9.077], [0.201, 2.842, 11.68], [0.806, 8.001, 5.199], [0.138, 6.085, 6.864], [6.625, 2.439, 6.069], [5.702, 3.505, 15.032], [7.539, 1.176, 10.489], [8.471, 6.177, 9.514], [8.12, 6.233, 12.11], [8.708, 3.631, 10.044], [3.685, 7.694, 11.082], [2.778, 10.134, 8.085], [0.813, 8.611, 11.114], [1.266, 2.675, 7.975], [3.678, 4.028, 8.286], [6.469, 0.862, 6.589], [0.828, 9.389, 9.715], [5.215, 10.11, 11.939], [9.915, 7.852, 11.146], [7.447, 4.266, 7.849], [7.717, 10.283, 6.533], [4.834, 8.659, 7.298], [3.55, 8.438, 5.005], [6.725, 0.203, 9.495], [1.484, 5.181, 6.694], [7.299, 7.582, 7.283], [4.933, 4.141, 12.486], [7.713, 9.496, 9.018], [9.266, 0.342, 12.245], [5.354, 0.035, 5.664], [4.502, 8.637, 12.131], [2.321, 7.546, 5.627], [8.082, 2.381, 18.212], [8.074, 7.652, 20.224], [3.982, 4.171, 23.826], [6.427, 7.666, 23.874], [8.119, 0.668, 20.172], [6.747, 5.914, 22.062], [7.864, 0.666, 22.342], [10.305, 7.704, 15.98], [4.026, 5.91, 21.866], [5.466, 2.096, 18.01], [7.419, 8.058, 16.278], [9.28, 9.413, 21.865], [7.864, 4.165, 22.348], [9.234, 7.666, 23.823], [3.981, 0.666, 23.817], [2.615, 7.663, 22.344], [6.422, 0.661, 23.867], [1.599, 4.11, 18.435], [7.597, 0.389, 16.401], [2.87, 9.724, 18.2], [9.555, 9.451, 19.8], [9.917, 9.769, 14.595], [9.228, 0.668, 23.818], [5.408, 0.643, 20.032], [0.987, 8.072, 14.443], [10.528, 5.913, 23.451], [2.576, 8.362, 15.406], [2.615, 4.165, 22.348], [5.28, 9.411, 23.446], [6.746, 2.416, 22.06], [1.5, 9.414, 22.064], [8.972, 9.284, 16.42], [5.608, 9.432, 18.09], [6.426, 4.161, 23.878], [7.991, 6.004, 18.228], [9.274, 2.419, 21.866], [5.278, 5.912, 23.454], [2.612, 0.666, 22.346], [4.025, 2.422, 21.867], [9.377, 5.879, 19.704], [7.867, 7.663, 22.347], [4.273, 2.399, 19.693], [1.496, 5.913, 22.057], [10.684, 0.659, 20.068], [2.85, 4.115, 20.227], [10.524, 7.676, 19.732], [1.554, 0.752, 18.593], [9.232, 4.171, 23.824], [4.028, 9.411, 21.861], [1.495, 2.414, 22.056], [2.865, 0.712, 20.23], [2.923, 7.711, 20.16], [8.21, 4.147, 20.219], [10.693, 4.157, 20.024], [6.818, 0.66, 18.484], [8.161, 9.358, 18.343], [10.527, 9.413, 23.453], [4.172, 5.949, 19.756], [1.177, 7.661, 23.874], [1.171, 0.666, 23.875], [5.277, 2.414, 23.452], [5.415, 7.621, 19.939], [1.175, 4.162, 23.874], [5.377, 6.533, 17.499], [3.984, 7.664, 23.816], [4.23, 9.454, 19.694], [10.526, 2.414, 23.45], [6.838, 7.691, 18.443], [2.814, 2.395, 18.254], [9.447, 2.456, 19.716], [6.751, 9.412, 22.054], [9.274, 5.916, 21.865], [0.313, 2.404, 18.132], [7.246, 1.566, 14.827], [2.062, 3.739, 13.808], [2.737, 2.264, 12.087], [2.891, 5.707, 18.287], [6.189, 5.952, 14.189], [6.49, 4.2, 17.399], [1.596, 7.671, 17.816], [10.263, 3.339, 13.796], [9.82, 4.994, 16.096], [5.123, 7.797, 15.465], [10.571, 5.554, 18.001], [3.83, 5.424, 14.697], [1.73, 4.574, 16.278], [5.291, 4.246, 19.56], [10.58, 9.832, 17.817], [8.334, 5.265, 13.922], [0.879, 9.417, 12.593]]}, "run_times": ["melt and quench of 2 cells with the learned potential PET-MAD, 64 runs (162 atoms): 2,187 to 12,971 s each on 4 vCPUs (AMD EPYC, Intel Xeon).", "r²SCAN relaxation, 117 runs (162 atoms): 395 to 4,771 s each on 16 vCPUs (AMD EPYC, Intel Xeon).", "HSE06 single point (162 atoms): 1,364 s on 16 vCPUs (AMD EPYC)."]}